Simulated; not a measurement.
{"formula": "TiNi6In", "space_group": "P4/mmm", "property": "optical response and colour of a metal", "method": {"name": "r²SCAN", "program": "dft", "known_error": "In our tests on 21 metals, its reflectance near 633 nm missed the measured one by 4 percentage points in the median, but by 19 to 28 in copper, TiN and AuAl₂, and in an earlier test by 38 in VN."}, "notes": ["The spectrum is that of independent particles, without local fields or spin–orbit coupling. The free electrons' damping isn't calculated, but taken as 0.1 eV. The transitions between bands are smeared by 0.1 eV, and their lifetimes, which would smooth peaks and dips, are left out.", "A reflectance is a flat surface's at normal incidence, and the colour is that of its mirror reflection in daylight. They and ε are means over polarisations. The film is free-standing and has that mean ε, and the sunlight is AM1.5G. The sphere is far smaller than the wavelength, and a value for a range is a mean over photon energy.", "These are the figures of the magnetic order that is given, and can change much with that order. The plasma energy and colour can be far off if the moments are false.", "The lowest plasmon is taken as the first energy at which ε₁ rises through zero with an ε₂ under 2, or under 5 if that zero is sharp. The strongest peak of energy loss can lie far higher. Over 8 eV ε₁ often grazes zero, so the plasmon can be many eV wide, and another zero could have counted. Its energy hasn't been tested against measurement."], "caution": "The crystal's structure or ground state is in some doubt; see the notes after the results.", "values": {"unscreened_plasma_energy_of_free_electrons_eV": 3.05, "least_unscreened_plasma_energy_over_polarisations_eV": 2.77, "polarisation_of_plasmon_and_onset": "across c", "lowest_plasmon_eV": 13.56, "interband_onset_eV": null, "reflectance_percent": {"450 nm": 61, "550 nm": 64, "633 nm": 70, "650 nm": 71}, "permittivity_at_633_nm": {"ε1": -15, "ε2": 30}, "interband_ε2": {"0.5 eV": 38, "0.75 eV": 57, "1 eV": 59, "1.25 eV": 53, "1.5 eV": 53, "2 eV": 28, "3 eV": 14, "5 eV": 6.4}, "plasmonic_quality_−ε1/ε2_at_633_nm": 0.49, "colour_CIELAB": {"L*": 84, "a*": 2, "b*": 4, "C*": 5}, "sunlight_absorbed_by_an_opaque_piece_percent": 35, "daylight_through_a_10_nm_film_percent": 17, "width_of_hyperbolic_range_eV": 0.0, "absorption_of_a_small_sphere_in_water_um2_per_um3": {"400 to 700 nm": 13, "700 to 1350 nm": 2.5}, "mean_interband_ε2_from_800_to_2500_nm": 54}, "structure": {"cell": {"a": 3.64, "c": 7.232}, "sites": [["Ti", "1a", 0, 0, 0], ["Ni", "1c", 0.5, 0.5, 0], ["Ni", "1d", 0.5, 0.5, 0.5], ["Ni", "4i", 0, 0.5, 0.2382], ["In", "1b", 0, 0, 0.5]], "relaxed_in": "r²SCAN", "starting_structure": "a guess, made by putting other elements into another crystal's structure, and relaxing or resizing it with learned potentials"}, "ground_state": {"method": "r²SCAN", "program": "dft", "energy_above_hull_meV_per_atom": 25, "magnetic_order": "ferromagnetic", "kind_of_order_is_decided_in_this_method": false}, "notes_on_the_results": {"notes": ["The free electrons' plasma energy is 3.05 eV (3.2 across c and 2.8 along c). The plasmon is given for light polarised across c, where the crystal conducts best. That polarisation's ε₁ first rises through zero at 0.37 eV, but with an ε₂ of 43 that is too damped to count as a plasmon. The lowest zero that is sharp, or has little loss, is the plasmon at 13.56 eV.", "Up to 8 eV, the mean ε₂ of the transitions between bands has local peaks of 59 at 1.0 eV and 6.0 at 6.8 eV. For light polarised across c, the ε₂ of the transitions between bands is already over 1 at 0.3 eV, the lowest energy that is looked at, so no onset is given. A clear window, in which it stays under 1 just above the plasmon, is looked for only where the plasmon lies under 5 eV.", "The absorption of a small sphere of it in water has no strong, clear peak between 0.5 and 5 eV, but rises to 83 μm² per μm³ by 5 eV. The sphere's plasmon needs ε₁ near −3.5 and a small ε₂.", "From 1.57 eV to 1.62 eV, ε₁ is negative for one polarisation and positive for another. But to count as hyperbolic it has to be larger in size than ε₂ in both, and no such range is 0.05 eV wide. Within that stretch it comes nearest at 1.59 eV, where ε is 2.6 + 51i across c and −3.3 + 63i along c.", "The remaining notes are on the crystal's structure and ground state.", "The magnetic order is undecided, since the lowest states are too close to rank with confidence. DFT often gives a metal weak moments that the real one lacks, so this one's may not be real."]}, "run_times": {"this_property": ["r²SCAN single point with independent-particle optics (8 atoms, 968 k-points, 484-point k-mesh for the optics, 136 bands, k·p interpolation between the k-points, spin-polarised): 2.8 min on 4 vCPUs (AMD EPYC)."]}}